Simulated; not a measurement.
{"property": "XPS core-level shifts at a defect", "host": "4H-SiC", "formula": "SiC", "space_group": "P6_3mc", "defect": "S on a site of C next to a vacancy of C", "symbol": "S_C–v_C(+2)", "charge": 2, "series": ["Core-level shifts of S in 4H-SiC", "Core-level shifts of the host's atoms around a guest on a site of C next to a vacancy of C in 4H-SiC"], "method": "Every value is calculated by DFT, and not measured, in the plane-wave PAW program VASP 6.6.1. The cell has 160 sites, on a lattice from r²SCAN in our DFT code, with one mean-value k-point, a cutoff of 410 eV and the PAW files C, S_GW and Si_GW. The start is the lowest state of this charge in an earlier search of many sites, shapes and spins, in r²SCAN and HSE06. Its relaxation is in the meta-GGA r²SCAN, as a closed shell. That state's bonds, charges and core levels are used to choose at most three atoms, within 5.5 Å of the defect. On that structure, r²SCAN, the screened hybrid HSE06 and the GGA PBEsol give each one's binding energy as the difference of two total energies (ΔSCF), without and with a whole core hole. Its electron leaves the cell, the valence electrons relax, and the atoms and the other core electrons are held. The hole has no spin, and there is no spin–orbit coupling. Such an energy holds a constant of the PAW file, so only its shift is given, from a reference in the same supercell. Our own code aligns each cell with the perfect one by its far atoms' core levels, and takes out the potential of a charged defect's images, as Kumagai and Oba's point charges (Phys. Rev. B 89, 195205) in the crystal's calculated static permittivity. Bader charges are from critic2, with the smooth valence density summed in the whole density's basins, so they can differ from all-electron ones. The warm-ups start from neutral atoms' density, which in a charged cell draws a harmless warning from VASP's mixer (BRMIX).", "definitions": "A positive shift is to a higher binding energy. It's that between two peaks of one sample, with one Fermi level, in the limit of few defects. A defect that moves the Fermi level also moves all the peaks together, which isn't counted. A charged defect's own potential is counted, with no screening by free carriers or by a nearby defect of the other sign. The initial-state part is from the Kohn–Sham core level in the ground state, and the screening part is the rest, which is negative where the electrons screen the hole better than at the reference. The final state is the one that an SCF with a closed shell reached, and there are no satellites, widths or intensities. Few atoms lie beside a dilute defect, so a shift doesn't show that its peak could be seen. A small v is a vacancy.", "lab_check": "This method missed its lab check, whose mark was a mean miss of 25%. On 36 shifts of a host's atom with one or two known bonds changed, r²SCAN's mean miss was 0.63 eV, or 56% of the measured shifts' mean size (59% in HSE06 and 52% in PBEsol). Of the 34 that were measured at 0.3 eV or more, it gave 33 the right sign and 1 almost no shift, but it gave the smaller shift of Si–H in silicon the wrong sign. All are lines of O, C, Si, Ge or As, so no metal's line was checked, and none was measured at a lone defect in a bulk crystal. They are of the same bond at a surface, at an interface or in a film, where its strain, screening and charge differ. Our shift was too large in 13 of the 14 where our defect was charged (mostly O–H), and too small in 15 of the 22 where it was neutral. On 6 shifts between two forms of a guest, mostly in heavily doped or implanted samples, r²SCAN's mean miss was 2.55 eV (89%), with every sign right. Most of that miss is from two shifts in SiO₂ between forms of opposite charge, which it made about 2.5 times too large.", "known_error": "In our tests in r²SCAN, a cell about twice as large moved 35 shifts at 16 charged defects by a mean 0.02 eV (1.5% of their mean size) and at most 0.08, and 12 shifts at 6 neutral ones by a mean 0.04 eV (6%) and at most 0.15, at a deep defect in silicon. A cutoff of 600 eV with harder PAW files for the light elements moved 20 shifts by a mean 0.01 eV (0.7%). Like atoms' core levels in the perfect cells differ by up to 0.04 eV, and mostly by under 0.01, so a shift of under 0.1 eV means little. Searching 61 defects again, with three times the random moves, found a lower state at 7 of their 183 stable charges (4%).", "notes": ["In our tests on a few gas molecules, the frozen core of this PAW file for S made S 2p shifts about 6% larger than all-electron ΔSCF's in PySCF.", "In our tests on a few gas molecules, the frozen core of this PAW file for Si made Si 2p shifts about 10% larger than all-electron ΔSCF's in PySCF with bonds to F or Cl, and about 20% with bonds to O."], "lines": [{"line": "S 2p", "atom": "S1", "which": "the defect's own S", "neighbours_in_r²SCAN": "4 Si at 2.17 to 2.39 Å", "Bader_charge_in_r²SCAN_e": -1.53, "against": "the line of S_C(+2) in the same crystal", "shift_eV": {"r²SCAN": -0.4, "HSE06": -0.4, "PBEsol": -0.37}, "agreement_between_methods": "The three methods agree on the sign. They span 0.03 eV, or 8% of their mean size.", "parts_in_r²SCAN_eV": {"initial_state": -0.26, "screening": -0.14}, "alignment_and_images_included_in_r²SCAN_eV": -0.06, "reference_sites_in_r²SCAN": [{"neighbours": "4 Si at 2.18 to 2.19 Å", "Bader_charge_e": -1.59}]}, {"line": "Si 2p", "atom": "Si2", "which": "the Si whose bonds the defect changes most, or one of several such, which is on or near a site of its own, 1.6 Å from the nearest part of the defect", "neighbours_in_r²SCAN": "2 C at 1.87 Å, 1 S at 2.39 Å and 1 Si at 2.42 Å", "Bader_charge_in_r²SCAN_e": 1.57, "against": "the line of Si on the same kind of site in the perfect crystal", "shift_eV": {"r²SCAN": 0.81, "HSE06": 0.95, "PBEsol": 0.81}, "shift_from_the_mean_line_of_all_its_sites_eV": {"r²SCAN": 0.83, "HSE06": 0.97, "PBEsol": 0.83}, "agreement_between_methods": "The three methods agree on the sign. They span 0.14 eV, or 16% of their mean size.", "parts_in_r²SCAN_eV": {"initial_state": 1.26, "screening": -0.45}, "alignment_and_images_included_in_r²SCAN_eV": 0.69, "reference_sites_in_r²SCAN": [{"share": 0.5, "neighbours": "4 C at 1.88 to 1.89 Å", "Bader_charge_e": 2.74, "shift_from_the_mean_eV": -0.02}, {"is_this_atom's": true, "share": 0.5, "neighbours": "4 C at 1.89 to 1.90 Å", "Bader_charge_e": 2.73, "shift_from_the_mean_eV": 0.02}]}, {"line": "C 1s", "atom": "C11", "which": "of the C at and around the defect, the one with the largest initial-state shift, which is on or near a site of its own, 3.0 Å from the nearest part of the defect", "neighbours_in_r²SCAN": "4 Si at 1.88 to 1.94 Å", "Bader_charge_in_r²SCAN_e": -2.65, "against": "the line of C on the same kind of site in the perfect crystal", "shift_eV": {"r²SCAN": 0.93, "HSE06": 0.95, "PBEsol": 0.91}, "shift_from_the_mean_line_of_all_its_sites_eV": {"r²SCAN": 0.95, "HSE06": 0.98, "PBEsol": 0.93}, "agreement_between_methods": "The three methods agree on the sign. They span 0.04 eV, or 4% of their mean size.", "parts_in_r²SCAN_eV": {"initial_state": 1.11, "screening": -0.18}, "alignment_and_images_included_in_r²SCAN_eV": 0.65, "reference_sites_in_r²SCAN": [{"share": 0.5, "neighbours": "4 Si at 1.88 to 1.90 Å", "Bader_charge_e": -2.73, "shift_from_the_mean_eV": -0.03}, {"is_this_atom's": true, "share": 0.5, "neighbours": "4 Si at 1.89 Å", "Bader_charge_e": -2.73, "shift_from_the_mean_eV": 0.03}]}], "structure_in_r²SCAN": {"shape": "One S lies on a 4-fold site of C, with 4 Si at 2.17 to 2.39 Å. A 4-fold site of C is empty, 2.94 Å from the S. Of the host's other atoms, these have drawn together: Si–Si from 3.08 to 2.42 Å. The empty site of C is of kind 2 of 2, which has 4 Si at 1.89 Å in the perfect crystal. The site of C that holds S is of kind 1 of 2, which has 4 Si at 1.88 to 1.90 Å in the perfect crystal.", "largest_force_eV_per_Å": 0.03, "triplet_above_the_closed_shell_at_this_structure_and_k_point_eV": 1.23, "nearest_and_most_shifted_atoms": {"columns": "atom, x, y and z (Å from the defect's middle), Bader charge (e), and initial-state shift (eV; C 1s, S 2p and Si 2p) from its own site in the perfect crystal, or for one of the defect's own atoms from its reference", "rows": ["S1 -0.743 -0.429 1.193 -1.53 -0.26", "Si2 -0.654 -0.377 -1.195 +1.57 +1.26", "Si3 2.320 -0.372 -0.474 +2.05 +1.05", "Si4 0.837 2.198 -0.476 +2.05 +1.04", "Si5 0.560 0.324 -3.165 +2.21 +0.64", "Si6 0.970 0.560 2.085 +2.73 +1.32", "Si7 -2.525 0.550 2.029 +2.72 +1.29", "Si8 -0.786 -2.462 2.029 +2.71 +1.29", "C9 2.194 1.267 -3.629 -2.65 +0.98", "C10 2.249 -2.162 -1.185 -2.65 +1.10", "C11 -0.747 3.030 -1.186 -2.65 +1.11", "C12 -0.773 -2.246 -1.259 -2.70 +0.84", "C13 -2.329 0.454 -1.261 -2.70 +0.85", "C14 0.775 2.254 1.391 -2.73 +0.97", "C15 2.341 -0.453 1.395 -2.73 +0.99", "C16 2.311 3.096 -1.177 -2.71 +0.73"]}, "references": {"S_C(+2)": "One S lies on a 4-fold site of C, with 4 Si at 2.18 to 2.19 Å. The site of C that holds S is of kind 1 of 2, which has 4 Si at 1.88 to 1.90 Å in the perfect crystal."}, "primitive_cell_Å": ["3.0779 0.0000 0.0000", "-1.5390 2.6655 0.0000", "0.0000 0.0000 10.0772"], "supercell_matrix": [[0, 4, 0], [2, -1, -1], [-5, -2, 0]], "nearest_image_Å": 12.3}, "run_times": ["r²SCAN relaxation in VASP, with core levels and a triplet's single point, 2 runs (159 to 160 atoms): 292 to 444 s each on 16 vCPUs (AMD EPYC).", "r²SCAN relaxation of the perfect cell in VASP, with core levels and Bader charges (160 atoms): 369 s on 16 vCPUs (AMD EPYC).", "r²SCAN single point in VASP, and its Bader charges in critic2, 3 runs (159 to 160 atoms): 227 to 278 s each on 16 vCPUs (AMD EPYC).", "r²SCAN single points without a core hole and with each, in VASP, from a semilocal warm-up, 4 runs (159 to 160 atoms): 341 to 752 s each on 16 vCPUs (AMD EPYC, Intel Xeon).", "HSE06 single point without a core hole, in VASP, from a semilocal warm-up, 3 runs (159 to 160 atoms): 489 to 710 s each on 16 vCPUs (AMD EPYC, Intel Xeon).", "HSE06 single point with a core hole, in VASP, from a semilocal warm-up, 8 runs (159 to 160 atoms): 386 to 755 s each on 16 vCPUs (AMD EPYC, Intel Xeon).", "PBEsol single points without a core hole and with each, in VASP, from a semilocal warm-up, 4 runs (159 to 160 atoms): 191 to 299 s each on 16 vCPUs (AMD EPYC).", "PBEsol single point without a core hole, in VASP, from a semilocal warm-up (160 atoms): 72 s on 16 vCPUs (AMD EPYC)."]}